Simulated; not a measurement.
{"formula": "BaNiB2O5", "space_group": "P1", "property": "effective masses", "method": {"name": "r²SCAN+U without spin–orbit coupling or phonons, as the bare bands' conductivity masses, averaged over each edge's carriers at 300 K", "program": "The DFT code and BoltzTraP2 26.3.1"}, "notes": ["A carrier's mass is the harmonic mean over directions.", "The distance to the next band is the least at one k-point, among the states within 0.1 eV of the edge.", "The moments are held in their order, which a real crystal may have lost at 300 K. Another order, even of nearly the same energy, can halve or double a heavy mass.", "Values are capped at 50 mₑ. A heavier mass is only rough, and the interpolation's noise can make it far too light.", "These masses can depend strongly on the U, and with the same U two codes differed by a quarter in one of our tests. Real carriers in such a crystal may hop as small polarons, which are left out.", "The remaining notes are on the crystal's structure and ground state.", "In our tests on oxides of divalent Mn or Ni, the gap in r²SCAN with a U was mostly too narrow, by up to 1.8 eV.", "r²SCAN+U can choose the wrong magnetic order, or give one to a crystal that really has none.", "With a U, an order of the d orbitals can distort a crystal far more than it really does."], "caution": "Some of these results are doubtful; see the notes after them.", "values": {"electron_mass_mₑ": 28, "electron_masses_by_direction_mₑ": {"at 9° from [1−10]": 13, "at 21° from the normal to the ab plane": 43, "at 22° from [11−1]": "over 50"}, "electron_density_of_states_mass_mₑ": 15, "effective_density_of_conduction_states_at_300_K_per_cm3": 1.5e+21, "distance_to_the_next_conduction_band_of_its_spin_eV": 0.46, "hole_mass_mₑ": 6.6, "hole_masses_by_direction_mₑ": {"at 4° from [1−1−1]": 4.0, "at 5° from [01−1]": 6.9, "at 28° from the normal to the bc plane": 18}, "hole_density_of_states_mass_mₑ": 8.2, "effective_density_of_valence_states_at_300_K_per_cm3": 5.9e+20, "distance_to_the_next_valence_band_of_its_spin_eV": 0.3}, "structure": {"cell": {"a": 4.063, "b": 5.517, "c": 5.648, "alpha": 110.34, "beta": 95.99, "gamma": 93}, "sites": [["Ba", "1a", 0, 0, 0], ["Ni", "1a", 0.5416, 0.3987, 0.5876], ["B", "1a", 0.3749, 0.8679, 0.4817], ["B", "1a", 0.6103, 0.5191, 0.132], ["O", "1a", 0.2265, 0.0924, 0.5319], ["O", "1a", 0.4104, 0.7485, 0.6553], ["O", "1a", 0.498, 0.7671, 0.2434], ["O", "1a", 0.5579, 0.3284, 0.228], ["O", "1a", 0.7781, 0.4779, 0.9282]], "relaxed_in": "r²SCAN+U (U = 2.4 eV on Ni)", "starting_structure": "a calculated one from the Open Quantum Materials Database"}, "ground_state": {"method": "r²SCAN+U", "program": "dft", "energy_above_hull_meV_per_atom": 59, "magnetic_order": "antiferromagnetic"}, "notes_on_the_results": {"notes": ["Electrons: 13.0 mₑ at 9° from [1−10], 43.1 at 21° from the normal to the ab plane and 160 at 22° from [11−1], with a harmonic mean of 28.2. Their density-of-states mass, with all bands and valleys, is 15.3 mₑ. At the edge's own wavevector, the next band of its spin lies 0.60 eV higher. Among the states within 0.1 eV of the edge, that vertical distance falls to about 0.46 eV.", "The magnetic cell is twice as large as the crystal's primitive cell. That folds the bands, so the next band can be the same one, brought from another wavevector.", "The remaining notes are on the crystal's structure and ground state.", "The crystal's relaxation began in space group C2 with 9 atoms in the primitive cell, and didn't keep that symmetry."], "on_the_method": {"known_error": "We have no test on magnets or on bands as narrow as its electrons' and holes', whose masses depend strongly on the functional and the U, and whose real carriers often hop as small polarons."}}, "run_times": {"this_property": ["r²SCAN+U single point with band energies, 5 runs (18 atoms, 192 k-points, spin-polarised): from 31 s (bands at 1 k-point) to 1.9 min (bands at 320 k-points) on 16 vCPUs (AMD EPYC), summing to 6.2 min.", "BoltzTraP2, band interpolation and Boltzmann transport (18 atoms, 6 bands, 389 irreducible k-points): 4 s on 4 vCPUs (AMD EPYC).", "Together these used 1.7 vCPU-hours."]}}